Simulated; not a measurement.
{"about": "The threshold displacement energy is the least kinetic energy that one atom of a crystal has to be given for a defect to be left behind. It decides which ions and electrons damage the crystal in plasma etching, ion implantation and electron microscopy, and it depends strongly on the direction of the kick.", "case": "Al, bonded to 6 O, in Al2O3 (corundum structure), kicked in one direction (about 3° off [0 0 0 −1], 61° from pointing at a bonded neighbour)", "series": ["Displacing Al, bonded to 6 O, in Al2O3 (corundum structure), as the kick's direction (indexed in hexagonal axes) changes", "Displacing an atom A, bonded to 6 X, in crystals A2X3 of the corundum structure, with the kick's direction fixed (about 3° off [0 0 0 −1], 61° from pointing at a bonded neighbour), as the crystal changes"], "method": "Born–Oppenheimer molecular dynamics in r²SCAN, in VASP (plane waves to 400 eV, the PAW files Al_GW, O_GW_new, the Γ point alone, no spin, and Gaussian smearing of 0.1 eV), in a cell of 190 atoms at the lattice constants of r²SCAN. One atom of the relaxed crystal is given the kick, and our own velocity Verlet integrator moves the atoms on VASP's forces. Friction on the half of the atoms that lie farthest from the kick stands in for the rest of the crystal. A trajectory ends once every atom is back on a site of its own element, though not necessarily its first one, or once the damage has stopped changing. What is left is then relaxed, and counts as damage if an atom is still out of place and the cell lies over 0.5 eV above the perfect one. The kick is raised in strides of 20%, or more while no atom gets far, and the first stride that leaves damage is halved. Where an atom first went over 1.8 bonds and came back, at under two thirds of the threshold, the kicks 9.5% on either side are tried too. This direction was run again in a cell of the same size but another shape. The first, which other directions use, repeats along c after only four Al atoms, and kicks near c slid that whole endless column, which passed for damage. In this direction the damage was watched three times as long as in others, since that of one kick had healed, or seemed to change, after the usual time.", "limits": "The nuclei are classical and start at rest, with no thermal or zero-point motion, which would blur the threshold. The electrons stay in their lowest state without spin, so excited states and doping play no part. The cell as a whole is neutral, though a vacancy and an interstitial in it can take opposite charges. Damage counts as lasting if it's still there at the end, however small the barrier to its healing, so much of it may not survive at room temperature. A stronger kick doesn't always leave more damage, and a narrow window of damage can be missed between the kicks that were tried, or below them.", "tests_of_the_method": "The cell's size, the friction and the rules for ending a trajectory were tested without DFT, on 180 thresholds in eight classical models of Si, diamond, SiC, GaN, CdTe, quartz and MgO, against longer runs in cells of about 4,000 atoms with no friction, and with the damage relaxed in both. Of the thresholds for any damage, 60% were the same and 86% within 20%, but 8% differed by over a factor of 1.5, and those for a vacancy and an interstitial did about as well. In the same models a search in steps of 9.5% found a lower window of damage in a tenth of the cases, a median 30% lower. The PAW files' errors at short range are from two free atoms' energy in r²SCAN, in VASP at 400 eV, less that with all electrons, in PySCF. Of 24 relaxed vacancy–interstitial pairs that were drawn at random (in Al2O3, AlN, GaAs, Ge, MgO, Si3N4, SiC, SiGe, SiO2), and run for 0.5 ps at about 250 K, 24 lasted. ", "lab_check": "In oxides this method missed its check against measurements. It sets r²SCAN's least threshold for a vacancy and an interstitial, over 10 to 16 directions, against one study's least threshold for each atom, as measured by irradiation with electrons: Al in Al2O3, 16.4 against 18 eV (−9%, Radiation Effects 74, 181 (1983)); O in Al2O3, 21.6 against 76 eV (−72%, Radiation Effects 74, 181 (1983)); O in MgO, 19.7 against 49 eV (−60%, J. Chem. Phys. 90, 807 (1989)). Other measurements for O in Al2O3 run from 40 to 90 eV. The median error is 60%, against a pass mark of 25%. Of the 3 pairs whose measured values differ by a factor of 1.5 or more, 3 are in the right order, against a mark of 80%, and the error in their log ratios is 81% of those ratios' size, against a mark of 50%. That is 3 of the 6 atoms that were planned, and the rest were left out for their cost and their little use in chips. Our damage may be among any element and has to last only a picosecond or less, whereas a measurement is put down to one element, and sees only defects that last far longer. The cause of the miss isn't known. These lowest pairs were each run for 0.5 ps at about 280 K and at 890 K. That of O in Al2O3 healed in one of its two runs, but the next lowest, at 23.7 eV, lasted, as did the other two.", "crystal_in_r²SCAN": {"name": "Al2O3 (corundum structure)", "axes_in_which_directions_are_indexed_Å": {"a": [4.753, 0.0, 0.0], "b": [-2.376, 4.116, 0.0], "c": [0.0, 0.0, 12.973]}, "volume_per_atom_Å³": 8.46, "masses_Da": {"Al": 26.98, "O": 16.0}, "shortest_distance_between_the_supercell's_images_Å": 11.8, "the_struck_atom's_bonds_Å": {"O": [1.85, 1.85, 1.85, 1.97, 1.97, 1.97]}, "the_struck_atom's_Bader_charge": 2.52, "mean_Bader_charges": {"Al": 2.52, "O": -1.68}}, "direction": {"name": "about 3° off [0 0 0 −1], 61° from pointing at a bonded neighbour", "unit_vector": [0.052, 0.008, -0.999], "atoms_near_its_line": [{"element": "O", "ahead_Å": 0.76, "aside_Å": 1.69}, {"element": "O", "ahead_Å": 0.87, "aside_Å": 1.64}, {"element": "O", "ahead_Å": 0.9, "aside_Å": 1.62}, {"element": "O", "ahead_Å": 2.94, "aside_Å": 1.76}, {"element": "O", "ahead_Å": 2.97, "aside_Å": 1.71}, {"element": "O", "ahead_Å": 3.08, "aside_Å": 1.5}, {"element": "Al", "ahead_Å": 3.84, "aside_Å": 0.2}]}, "threshold_displacement_energy_in_r²SCAN": {"for_any_lasting_damage": {"eV": 16.4, "between_eV": [15.7, 17.2]}, "for_a_vacancy_and_an_interstitial": {"eV": 59.0, "between_eV": [56.3, 61.6]}, "about": "Each is the middle of the two kicks that it lies between. The second needs an empty site: one that is left over when as many sites as possible are each given an atom of their own, within 0.8 of their shortest bond, or 0.65 for an atom of another element that has a nearer site. The second is usually sought up to three times the first, or 153 eV. The first also counts switched bonds and swapped atoms, if they cost over 0.5 eV. Either counts damage among any of the crystal's elements, and not only the struck one."}, "kicks_tried_in_r²SCAN": [{"kick_eV": 4.8, "outcome": "no damage: the crystal healed", "farthest_move_of_the_struck_atom_Å": 1.83, "most_kinetic_energy_of_another_atom_eV": 0.2, "fs": 216, "steps": 63, "drift_in_energy_as_percent_of_the_kick": 7.1}, {"kick_eV": 5.76, "outcome": "no damage: the crystal healed", "farthest_move_of_the_struck_atom_Å": 1.9, "most_kinetic_energy_of_another_atom_eV": 0.2, "fs": 202, "steps": 61, "drift_in_energy_as_percent_of_the_kick": 6.4}, {"kick_eV": 6.91, "outcome": "no damage: the crystal healed", "farthest_move_of_the_struck_atom_Å": 1.98, "most_kinetic_energy_of_another_atom_eV": 0.4, "fs": 172, "steps": 55, "drift_in_energy_as_percent_of_the_kick": 4.7}, {"kick_eV": 8.29, "outcome": "no damage: the crystal healed", "farthest_move_of_the_struck_atom_Å": 2.05, "most_kinetic_energy_of_another_atom_eV": 0.5, "fs": 146, "steps": 50, "drift_in_energy_as_percent_of_the_kick": 4.0}, {"kick_eV": 9.95, "outcome": "no damage: the crystal healed", "farthest_move_of_the_struck_atom_Å": 2.13, "most_kinetic_energy_of_another_atom_eV": 0.8, "fs": 131, "steps": 48, "drift_in_energy_as_percent_of_the_kick": 3.0}, {"kick_eV": 11.9, "outcome": "no damage: the crystal healed", "farthest_move_of_the_struck_atom_Å": 2.2, "most_kinetic_energy_of_another_atom_eV": 1.3, "fs": 120, "steps": 47, "drift_in_energy_as_percent_of_the_kick": 1.5}, {"kick_eV": 14.3, "outcome": "no damage: the crystal healed", "farthest_move_of_the_struck_atom_Å": 2.29, "most_kinetic_energy_of_another_atom_eV": 2.0, "fs": 117, "steps": 48, "drift_in_energy_as_percent_of_the_kick": 1.6}, {"kick_eV": 15.7, "outcome": "no damage: the crystal healed", "farthest_move_of_the_struck_atom_Å": 2.34, "most_kinetic_energy_of_another_atom_eV": 2.4, "fs": 385, "steps": 121, "drift_in_energy_as_percent_of_the_kick": 0.9}, {"kick_eV": 17.2, "outcome": "damage with no empty site (atoms between sites or sharing one: 1 Al)", "farthest_move_of_the_struck_atom_Å": 2.38, "most_kinetic_energy_of_another_atom_eV": 2.9, "stored_energy_eV": 2.31, "fs": 676, "steps": 200, "drift_in_energy_as_percent_of_the_kick": 0.6}, {"kick_eV": 20.6, "outcome": "damage with no empty site (atoms between sites or sharing one: 1 Al)", "farthest_move_of_the_struck_atom_Å": 2.47, "most_kinetic_energy_of_another_atom_eV": 4.1, "stored_energy_eV": 2.31, "fs": 665, "steps": 202, "drift_in_energy_as_percent_of_the_kick": 0.1}, {"kick_eV": 24.8, "outcome": "damage with no empty site (atoms between sites or sharing one: 1 Al)", "farthest_move_of_the_struck_atom_Å": 2.57, "most_kinetic_energy_of_another_atom_eV": 5.9, "stored_energy_eV": 2.31, "fs": 663, "steps": 208, "drift_in_energy_as_percent_of_the_kick": -0.4}, {"kick_eV": 29.7, "outcome": "no damage: the crystal healed", "farthest_move_of_the_struck_atom_Å": 2.67, "most_kinetic_energy_of_another_atom_eV": 8.2, "fs": 176, "steps": 85, "drift_in_energy_as_percent_of_the_kick": 0.5}, {"kick_eV": 35.7, "outcome": "no damage: the crystal healed", "farthest_move_of_the_struck_atom_Å": 2.78, "most_kinetic_energy_of_another_atom_eV": 11.5, "fs": 141, "steps": 81, "drift_in_energy_as_percent_of_the_kick": 0.0}, {"kick_eV": 42.8, "outcome": "no damage: the crystal healed", "farthest_move_of_the_struck_atom_Å": 2.89, "most_kinetic_energy_of_another_atom_eV": 17.2, "fs": 428, "steps": 168, "drift_in_energy_as_percent_of_the_kick": -0.3}, {"kick_eV": 51.4, "outcome": "no damage: the crystal healed", "farthest_move_of_the_struck_atom_Å": 3.01, "most_kinetic_energy_of_another_atom_eV": 24.7, "fs": 662, "steps": 244, "drift_in_energy_as_percent_of_the_kick": -0.9}, {"kick_eV": 56.3, "outcome": "damage with no empty site (atoms between sites or sharing one: 1 Al)", "farthest_move_of_the_struck_atom_Å": 3.08, "most_kinetic_energy_of_another_atom_eV": 29.0, "stored_energy_eV": 2.31, "fs": 1064, "steps": 358, "drift_in_energy_as_percent_of_the_kick": -1.3}, {"kick_eV": 61.6, "outcome": "damage (empty sites: 3 Al; atoms between sites or sharing one: 4 Al)", "farthest_move_of_the_struck_atom_Å": 3.14, "most_kinetic_energy_of_another_atom_eV": 33.7, "stored_energy_eV": 7.57, "fs": 699, "steps": 265, "drift_in_energy_as_percent_of_the_kick": -0.8}], "course_of_the_weakest_damaging_kick_in_r²SCAN": {"kick_eV": 17.2, "columns": ["fs", "the struck atom's distance from its site, Å", "its kinetic energy, eV", "the cell's potential energy, eV"], "rows": [[4.06, 0.44, 15.74, 1.45], [5.08, 0.55, 15.14, 2.01], [7.14, 0.76, 14.01, 2.96], [11.51, 1.18, 12.49, 3.71], [16.18, 1.61, 10.94, 4.17], [23.8, 2.19, 4.24, 8.79], [37.88, 2.26, 1.2, 9.8], [56.01, 1.66, 1.18, 9.63], [80.44, 1.09, 0.47, 9.12], [121.69, 0.13, 1.24, 8.29], [181.34, 0.12, 0.07, 8.52], [271.34, 0.05, 0.08, 7.27], [406.33, 0.03, 0.05, 5.1], [608.83, 0.05, 0.06, 3.72]], "highest_potential_energy": {"eV": 11.62, "as_percent_of_the_kick": 68, "fs": 30.6, "the_struck_atom's_distance_from_its_site_Å": 2.38}, "most_kinetic_energy_of_another_atom": {"element": "Al", "eV": 2.89, "fs": 30.6}, "closest_approaches_Å": {"Al–Al": 1.86, "Al–O": 1.58, "O–O": 2.31}, "error_of_the_PAW_files_for_two_free_atoms_that_close_as_percent_of_the_kick": {"Al–O": 0.2}}, "what_it_leaves_in_r²SCAN": {"kick_eV": 17.2, "the_struck_atom_ends": "on its own site, 0.0 Å from its start", "empty_sites": [], "atoms_out_of_place": 1, "those_atoms": [{"atom": "another Al (number 3)", "moved_Å": 1.41, "nearest_site": "Al", "from_that_site_Å": 1.41, "neighbours_Å": [["O", 1.78], ["O", 1.78], ["O", 1.78], ["O", 2.13], ["O", 2.14], ["O", 2.14], ["Al", 2.6], ["Al", 2.82]]}], "atoms_that_took_a_like_atom's_site": 0, "stored_energy_eV": 2.31, "stored_as_percent_of_the_kick": 13}, "what_the_weakest_kick_that_empties_a_site_leaves_in_r²SCAN": {"kick_eV": 61.6, "the_struck_atom_ends": "between sites, 1.9 Å from its start", "empty_sites": [{"element": "Al", "from_the_struck_atom's_site_Å": 0.0}, {"element": "Al", "from_the_struck_atom's_site_Å": 3.84}, {"element": "Al", "from_the_struck_atom's_site_Å": 4.75}], "atoms_out_of_place": 4, "those_atoms": [{"atom": "another Al (number 3)", "moved_Å": 1.91, "nearest_site": "Al", "from_that_site_Å": 1.91, "from_the_nearest_empty_site_or_its_periodic_image_Å": 4.55, "neighbours_Å": [["O", 1.84], ["O", 1.86], ["O", 1.87], ["O", 1.87], ["O", 1.87], ["O", 1.88], ["Al", 2.53], ["Al", 2.55]]}, {"atom": "the struck Al (number 0)", "moved_Å": 1.89, "nearest_site": "Al", "from_that_site_Å": 1.89, "from_the_nearest_empty_site_or_its_periodic_image_Å": 1.89, "neighbours_Å": [["O", 1.89], ["O", 1.9], ["O", 1.91], ["O", 1.92], ["O", 1.92], ["O", 1.93], ["Al", 2.77], ["Al", 2.78]]}, {"atom": "another Al (number 60)", "moved_Å": 1.59, "nearest_site": "Al", "from_that_site_Å": 1.59, "from_the_nearest_empty_site_or_its_periodic_image_Å": 1.59, "neighbours_Å": [["O", 1.8], ["O", 1.82], ["O", 1.82], ["O", 1.99], ["O", 2.03], ["O", 2.03], ["Al", 2.65], ["Al", 2.77]]}, {"atom": "another Al (number 63)", "moved_Å": 1.45, "nearest_site": "Al", "from_that_site_Å": 1.45, "from_the_nearest_empty_site_or_its_periodic_image_Å": 6.28, "neighbours_Å": [["O", 1.78], ["O", 1.79], ["O", 1.8], ["O", 2.02], ["O", 2.09], ["O", 2.1], ["Al", 2.56], ["Al", 2.8]]}], "atoms_that_took_a_like_atom's_site": 1, "stored_energy_eV": 7.57, "stored_as_percent_of_the_kick": 12}, "energies_by_method": {"about": "Single points in VASP, without spin, on the r²SCAN structures from the kick of 17.2 eV, each less the perfect cell's energy in the same method. They show how far the methods agree on the energies behind the threshold, and aren't thresholds themselves.", "potential_energy_of_its_highest_frame": {"r²SCAN": {"eV": 11.62}, "PBEsol": {"eV": 11.58, "percent_over_r²SCAN": -0.3}, "RPBE": {"eV": 11.9, "percent_over_r²SCAN": 2.4}, "HSE06": {"eV": 11.42, "percent_over_r²SCAN": -1.7}, "with_other_settings": {"r²SCAN on four k-points": {"eV": 11.62, "percent_over_r²SCAN": 0.0}}, "the_methods_agree_on_its_sign": true}, "energy_stored_in_the_relaxed_damage": {"r²SCAN": {"eV": 2.31}, "PBEsol": {"eV": 2.28, "percent_over_r²SCAN": -1.1}, "RPBE": {"eV": 2.32, "percent_over_r²SCAN": 0.6}, "HSE06": {"eV": 2.23, "percent_over_r²SCAN": -3.2}, "with_other_settings": {"r²SCAN on four k-points": {"eV": 2.31, "percent_over_r²SCAN": 0.0}}, "the_methods_agree_on_its_sign": true}, "spin": "In r²SCAN, a start from parallel moments on the atoms around the damage finds no lower state with spin."}, "projectiles_from_r²SCAN's_threshold_for_any_damage": {"about": "The least energy with which each could hand a free atom of this element 16.4 eV, in one head-on collision. These aren't a real ion's thresholds: it loses energy on its way in and pushes on several atoms at once, but in a compound can hand on more by way of another element's atom.", "ions_eV": {"H": 118.0, "He": 36.4, "B": 20.1, "F": 16.9, "Ar": 17.0, "As": 21.1, "Xe": 29.0}, "electron_keV": 173.0}, "doubts": ["Some of these results are doubtful; see the notes after them."], "structures": {"about": "Lengths are in Å, positions are Cartesian, and atoms are counted from 0.", "primitive_cell": {"symbols": ["Al", "Al", "Al", "Al", "O", "O", "O", "O", "O", "O"], "cell": [[2.3763, 1.3719, 4.3244], [-2.3763, 1.3719, 4.3244], [0.0, -2.7439, 4.3244]], "positions": [[0.0, 0.0, 8.4078], [0.0, 0.0, 4.5653], [0.0, 0.0, 11.0518], [0.0, 0.0, 1.9213], [-0.9205, -1.3719, 5.4054], [0.9205, 1.3719, 7.5676], [1.6484, -0.1112, 5.4054], [-1.6484, 0.1112, 7.5676], [-0.7279, 1.4831, 5.4054], [0.7279, -1.4831, 7.5676]]}, "struck_atom_of_the_primitive_cell": 0, "supercell_in_primitive_vectors": [[1, 1, -3], [-3, 2, 1], [0, 3, -1]], "struck_atom_of_the_supercell": {"number": 0, "starts_at": [-9.505, 0.0, 8.408]}, "supercell_after_the_kick_of_17.2_eV": {"symbols": ["Al", "Al", "Al", "Al", "O", "O", "O", "O", "O", "O", "Al", "Al", "Al", "Al", "O", "O", "O", "O", "O", "O", "Al", "Al", "Al", "Al", "O", "O", "O", "O", "O", "O", "Al", "Al", "Al", "Al", "O", "O", "O", "O", "O", "O", "Al", "Al", "Al", "Al", "O", "O", "O", "O", "O", "O", "Al", "Al", "Al", "Al", "O", "O", "O", "O", "O", "O", "Al", "Al", "Al", "Al", "O", "O", "O", "O", "O", "O", "Al", "Al", "Al", "Al", "O", "O", "O", "O", "O", "O", "Al", "Al", "Al", "Al", "O", "O", "O", "O", "O", "O", "Al", "Al", "Al", "Al", "O", "O", "O", "O", "O", "O", "Al", "Al", "Al", "Al", "O", "O", "O", "O", "O", "O", "Al", "Al", "Al", "Al", "O", "O", "O", "O", "O", "O", "Al", "Al", "Al", "Al", "O", "O", "O", "O", "O", "O", "Al", "Al", "Al", "Al", "O", "O", "O", "O", "O", "O", "Al", "Al", "Al", "Al", "O", "O", "O", "O", "O", "O", "Al", "Al", "Al", "Al", "O", "O", "O", "O", "O", "O", "Al", "Al", "Al", "Al", "O", "O", "O", "O", "O", "O", "Al", "Al", "Al", "Al", "O", "O", "O", "O", "O", "O", "Al", "Al", "Al", "Al", "O", "O", "O", "O", "O", "O"], "cell": [[0.0, 10.9755, -4.3244], [-11.8813, -4.1158, 0.0], [-7.1288, 6.8597, 8.6487]], "positions": [[-9.51, 0.0, 8.4], [-9.51, 0.0, 4.37], [-9.5, 0.0, 11.04], [-9.51, 0.0, 0.51], [-10.44, -1.37, 5.42], [-8.58, 1.37, 7.58], [-7.85, -0.12, 5.42], [-11.16, 0.11, 7.58], [-10.23, 1.49, 5.42], [-8.78, -1.48, 7.58], [-11.86, 4.11, 8.41], [-11.87, 4.11, 4.55], [-11.88, 4.11, 11.06], [-11.89, 4.11, 1.93], [-12.81, 2.75, 5.41], [-10.96, 5.49, 7.57], [-10.24, 4.02, 5.41], [-13.54, 4.24, 7.57], [-12.59, 5.59, 5.39], [-11.15, 2.64, 7.57], [-11.88, 1.37, 12.74], [-11.88, 1.37, 8.88], [-11.88, 1.37, 15.38], [-11.87, 1.36, 6.23], [-12.8, 0.0, 9.73], [-10.96, 2.74, 11.89], [-10.23, 1.26, 9.73], [-13.53, 1.47, 11.89], [-12.62, 2.86, 9.73], [-11.15, -0.11, 11.89], [-14.18, 8.24, 8.43], [-14.25, 8.24, 4.56], [-14.35, 8.2, 11.09], [-14.26, 8.24, 1.92], [-15.17, 6.85, 5.4], [-13.33, 9.6, 7.56], [-12.61, 8.12, 5.41], [-15.93, 8.22, 7.67], [-15.0, 9.69, 5.43], [-13.52, 6.74, 7.55], [-14.26, 5.48, 12.75], [-14.2, 5.45, 8.9], [-14.27, 5.49, 15.36], [-14.21, 5.5, 6.23], [-15.18, 4.12, 9.72], [-13.34, 6.85, 11.88], [-12.59, 5.37, 9.73], [-15.86, 5.53, 11.98], [-14.94, 6.95, 9.69], [-13.52, 4.0, 11.9], [-16.63, 9.6, 12.75], [-16.63, 9.68, 8.9], [-16.64, 9.59, 15.37], [-16.66, 9.64, 6.23], [-17.56, 8.29, 9.69], [-15.71, 10.99, 11.9], [-14.99, 9.49, 9.72], [-18.28, 9.72, 11.88], [-17.37, 11.11, 9.73], [-15.87, 8.2, 11.99], [-4.75, 0.0, 8.33], [-4.76, 0.0, 4.56], [-4.75, 0.0, 10.89], [-4.76, 0.01, 1.93], [-5.66, -1.37, 5.41], [-3.83, 1.38, 7.56], [-3.11, -0.11, 5.41], [-6.4, 0.11, 7.57], [-5.48, 1.48, 5.4], [-4.02, -1.48, 7.57], [-7.14, 4.11, 8.4], [-7.13, 4.11, 4.56], [-7.14, 4.13, 11.04], [-7.12, 4.1, 1.93], [-8.04, 2.78, 5.45], [-6.21, 5.49, 7.56], [-5.48, 4.01, 5.4], [-8.78, 4.23, 7.58], [-7.86, 5.6, 5.41], [-6.39, 2.63, 7.58], [-9.51, 8.22, 8.41], [-9.51, 8.23, 4.55], [-9.51, 8.23, 11.06], [-9.51, 8.25, 1.9], [-10.42, 6.86, 5.41], [-8.57, 9.61, 7.57], [-7.87, 8.11, 5.4], [-11.15, 8.34, 7.56], [-10.22, 9.71, 5.41], [-8.78, 6.75, 7.57], [-9.51, 5.49, 12.73], [-9.5, 5.49, 8.89], [-9.5, 5.49, 15.37], [-9.5, 5.48, 6.25], [-10.42, 4.11, 9.73], [-8.59, 6.86, 11.89], [-7.86, 5.38, 9.73], [-11.15, 5.6, 11.89], [-10.24, 6.97, 9.73], [-8.78, 4.01, 11.89], [-11.89, 9.6, 12.72], [-11.86, 9.61, 8.9], [-11.89, 9.61, 15.36], [-11.87, 9.61, 6.24], [-12.79, 8.23, 9.72], [-10.96, 10.98, 11.89], [-10.22, 9.5, 9.73], [-13.53, 9.71, 11.89], [-12.61, 11.08, 9.73], [-11.15, 8.12, 11.89], [-14.26, 13.72, 12.72], [-14.26, 13.72, 8.89], [-14.27, 13.7, 15.36], [-14.27, 13.72, 6.26], [-15.17, 12.34, 9.72], [-13.33, 15.1, 11.9], [-12.6, 13.6, 9.73], [-15.91, 13.83, 11.89], [-14.96, 15.17, 9.77], [-13.52, 12.24, 11.89], [0.0, 0.0, 8.4], [0.0, 0.01, 4.57], [0.02, 0.0, 11.04], [0.02, 0.0, 1.93], [-0.92, -1.37, 5.41], [0.91, 1.37, 7.57], [1.65, -0.1, 5.4], [-1.65, 0.11, 7.57], [-0.74, 1.48, 5.41], [0.73, -1.48, 7.56], [-2.37, 4.12, 8.4], [-2.38, 4.11, 4.57], [-2.37, 4.12, 11.05], [-2.36, 4.13, 1.94], [-3.3, 2.74, 5.41], [-1.46, 5.5, 7.58], [-0.77, 4.0, 5.45], [-4.02, 4.22, 7.57], [-3.11, 5.61, 5.4], [-1.65, 2.63, 7.58], [-4.79, 8.17, 8.43], [-4.75, 8.22, 4.56], [-4.74, 8.33, 11.09], [-4.76, 8.23, 1.92], [-5.67, 6.86, 5.4], [-3.92, 9.68, 7.67], [-3.12, 8.15, 5.43], [-6.41, 8.34, 7.55], [-5.49, 9.71, 5.4], [-4.02, 6.75, 7.56], [-4.75, 5.52, 12.73], [-4.75, 5.48, 8.89], [-4.75, 5.5, 15.38], [-4.75, 5.49, 6.24], [-5.68, 4.13, 9.72], [-3.83, 6.86, 11.88], [-3.11, 5.37, 9.73], [-6.4, 5.6, 11.89], [-5.48, 6.96, 9.72], [-4.03, 3.99, 11.89], [-7.17, 12.41, 8.43], [-7.14, 12.35, 4.55], [-7.05, 12.29, 11.09], [-7.15, 12.34, 1.9], [-8.01, 10.98, 5.44], [-6.2, 13.74, 7.55], [-5.47, 12.25, 5.4], [-8.77, 12.46, 7.56], [-7.86, 13.83, 5.41], [-6.28, 10.91, 7.68], [-7.13, 9.61, 12.75], [-7.19, 9.57, 8.9], [-7.12, 9.61, 15.37], [-7.14, 9.56, 6.23], [-8.06, 8.21, 9.73], [-6.29, 10.97, 11.99], [-5.52, 9.46, 9.69], [-8.79, 9.71, 11.9], [-7.85, 11.09, 9.72], [-6.41, 8.12, 11.88], [-9.49, 13.71, 12.72], [-9.52, 13.73, 8.9], [-9.5, 13.71, 15.37], [-9.5, 13.72, 6.25], [-10.42, 12.35, 9.73], [-8.59, 15.09, 11.9], [-7.86, 13.62, 9.72], [-11.14, 13.83, 11.9], [-10.24, 15.2, 9.73], [-8.77, 12.24, 11.89]]}}, "notes_on_the_results": {"doubts": ["At 17.2 eV an atom ends 0.76 bonds from its own site, close to where that site would count as empty or not, so the threshold for a vacancy may rest on our choice of that limit.", "At 20.6 eV an atom ends 0.75 bonds from its own site, close to where that site would count as empty or not, so the threshold for a vacancy may rest on our choice of that limit.", "At 24.8 eV an atom ends 0.76 bonds from its own site, close to where that site would count as empty or not, so the threshold for a vacancy may rest on our choice of that limit.", "At 56.3 eV an atom ends 0.76 bonds from its own site, close to where that site would count as empty or not, so the threshold for a vacancy may rest on our choice of that limit.", "At 61.6 eV one of the 3 sites that count as empty has its own atom only 0.86 bonds away, so there may be one vacancy fewer."]}, "run_times": ["r²SCAN relaxation of the crystal's own cell in VASP (10 atoms): 78 s on 16 vCPUs (AMD EPYC).", "r²SCAN relaxation in VASP (190 atoms): 429 s on 32 vCPUs (AMD EPYC).", "a leg of a r²SCAN trajectory in VASP, 46 runs (190 atoms): 610 to 3,700 s each on 32 vCPUs (AMD EPYC, Intel Xeon).", "r²SCAN relaxation after a trajectory, in VASP, 5 runs (190 atoms): 489 to 679 s each on 32 vCPUs (AMD EPYC, Intel Xeon).", "single points in VASP (r²SCAN, PBEsol, RPBE), 3 runs (190 atoms): 247 to 348 s each on 32 vCPUs (AMD EPYC).", "single point in VASP (r²SCAN), 4 runs (190 atoms): 149 to 522 s each on 32 vCPUs (AMD EPYC, Intel Xeon).", "single points in VASP (r²SCAN, HSE06), 3 runs (190 atoms): 786 to 977 s each on 32 vCPUs (AMD EPYC, Intel Xeon).", "r²SCAN single point in VASP, with Bader's charges by critic2 (190 atoms): 176 s on 32 vCPUs (AMD EPYC)."]}